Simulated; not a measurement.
{"property": "migration barrier of a dopant or an impurity", "host": "MgO", "host_structure": "rock-salt", "guest": "H", "defect": "interstitial H", "charge": 1, "unpaired_electrons": 0, "choice_of_charge": "A rough first look in r²SCAN tried the charges +1 and −1. This one was taken as the lowest of those over part of the gap. It needn't be the stable one at a given Fermi level.", "definition": "The highest point of the lowest path that was found on which the guest can travel without end in at least one direction, counted from the defect's lowest form (a form is a relaxed local minimum), at a fixed charge and spin. As for diffusion in equilibrium, the path needn't pass through that form, though a guest that starts there has to get out of it first. The guest may take a host atom's site while that atom stays beside it (within 3.3 Å for the lowest form, unless the path has a lower one, and about 4.7 Å on the way, or 0.3 Å more in the larger cell). It leaves out the energy to form the defect, and any trapping at others.", "method": "Plane-wave PAW DFT in our DFT code, on the host's r²SCAN lattice, with the supercell fixed and all atoms free. Forms were relaxed from many starts and joined by climbing-image elastic bands, in r²SCAN at 420 eV, in 128 sites with one mean-value k-point. The search then went on from its low forms and hops in 250 sites with the Γ point. In all it took 62 relaxations and 47 bands in r²SCAN. r²SCAN's barrier is from single points on the deciding structures, at 520 eV with one mean-value k-point. HSE06's adds to each of those the change from r²SCAN to HSE06 in the 128-site cell, where both relaxed the forms and the bands. HSE06 had no search of its own. The barrier has no spin polarisation. Single points at 420 eV, with the searches' k-points, then tested the lowest form and the highest saddle against r²SCAN's triplet and, if that lay under 2.5 eV above, against a start with opposite spins. Warnings about magnetism can come from those. A charged cell has a uniform background, and no correction, which would nearly cancel in a barrier. There is no zero-point, thermal, spin–orbit or added dispersion term.", "known_errors": "Against measured barriers of interstitials, r²SCAN missed 13 in covalent semiconductors, mostly silicon, by 0.11 eV on average (at worst 0.75 too low); 5 of H, Li and He in TiO₂, SnO₂ and In₂O₃ by 0.42 eV on average (at worst 1.15 too low); and 10 loosely measured ones, most in nitrides, by 0.43 eV on average (at worst 1.15 too low). HSE06 did about as well. None was of a halogen or in HfO₂, ZrO₂ or Al₂O₃, and a measured barrier can include trapping or be along a harder direction. The search can miss a lower form or path. A second one, with other random starts and twice the effort, moved 3 of 97 barriers by over 0.1 eV. VASP, on the same structures, came within 0.02 eV of 18 r²SCAN barriers of closed-shell defects in hosts with a gap, on average, and 0.11 at worst.", "migration_barrier_eV": {"r2SCAN": 0.34, "HSE06": 0.36}, "r2SCAN_barrier_is_for_travel": "in all three dimensions", "directions": {"about": "These are r²SCAN's as relaxed, and those by extent count from form A. Directions and planes are in the conventional cell, and stand for their equivalents, which together may span more dimensions than one path does. All but the lowest had a lighter search, and so are upper bounds.", "r2SCAN_barriers_by_extent_of_travel_eV": {"in all three dimensions": 0.33}}, "path": {"about": "Structures and energies here are r²SCAN's as relaxed, before the final single points, and energies count from form A. A letter stands for all of a form's copies by symmetry, and a hop may be taken either way. Up to five of the lowest forms are listed, with those on the path. Other atoms than those named may lie well off their sites.", "forms": {"A": {"r2SCAN_energy_eV": 0.0, "is": "H 1.0 Å from a site of O. Nearest to the guest are 1 O at 0.97 Å."}, "B": {"r2SCAN_energy_eV": 0.05, "is": "H 1.0 Å from a site of O. Nearest to the guest are 1 O at 0.98 Å, 2 Mg at 1.83 Å and 1 O at 1.86 Å."}}, "hops": [{"hop": 1, "between": ["A", "A"], "largest_moves": "H by 1.4 Å", "r2SCAN_energies_along_it_eV": [0.0, 0.06, 0.33, 0.1, 0.04, 0.0], "is_the_highest": true}, {"hop": 2, "between": ["A", "A"], "largest_moves": "H by 1.1 Å", "r2SCAN_energies_along_it_eV": [0.0, 0.05, 0.05, 0.04, 0.0]}], "a_sequence_of_hops_that_repeats": [1, 2], "at_the_highest_saddle": "Nearest to the guest are 2 O at 1.25 Å and 2 Mg at 1.76 Å."}, "r2SCAN_as_relaxed_by_sites_in_the_supercell_eV": {"128": 0.34, "250": 0.33, "128, for the larger cell's form and saddle": 0.34}, "structures": {"about": "The cells are the host's r²SCAN ones. The atoms are those within 4.5 Å of the guest, in Å from it, as r²SCAN relaxed them. The saddle needn't lie beside the lowest form.", "space_group": "Fm-3m (225)", "conventional_cell_ang": [[4.204, 0.0, 0.0], [0.0, 4.204, 0.0], [0.0, 0.0, 4.204]], "supercell_ang": [[0.0, 10.511, 10.511], [10.511, 0.0, 10.511], [10.511, 10.511, 0.0]], "lowest_form": ["H 0.00 0.00 0.00", "O 0.56 0.56 -0.56", "Mg 0.61 -1.73 -0.62", "Mg 0.61 0.62 1.73", "Mg -1.73 0.62 -0.62", "O 0.56 -1.50 1.50", "O -1.50 -1.50 -0.57", "O -1.50 0.57 1.50", "Mg -1.54 -1.53 1.53", "Mg 2.73 0.55 -0.55", "Mg 0.54 0.55 -2.73", "Mg 0.54 2.73 -0.55", "O 2.65 -1.55 -0.56", "O 2.65 0.56 1.55", "O 0.56 -1.55 -2.66", "O 0.56 2.66 1.55", "O -1.55 0.56 -2.66", "O -1.55 2.66 -0.56", "Mg 2.66 -1.55 1.55", "Mg -1.55 -1.55 -2.67", "Mg -1.55 2.67 1.55", "O 2.63 0.55 -2.64", "O 2.63 2.64 -0.55", "O 0.55 2.64 -2.64", "O 0.56 -3.69 -0.56", "O 0.56 0.56 3.69", "O -3.69 0.56 -0.56", "Mg 0.56 -3.66 1.55", "Mg 0.56 -1.55 3.66", "Mg -1.56 -3.66 -0.56", "Mg -1.56 0.56 3.67", "Mg -3.67 -1.55 -0.56", "Mg -3.67 0.56 1.55", "Mg 2.67 -1.55 -2.67", "Mg 2.67 2.67 1.55", "Mg -1.55 2.67 -2.67", "O -1.54 -3.63 1.53", "O -1.54 -1.53 3.63", "O -3.64 -1.53 1.53"], "highest_saddle": ["H 0.00 0.00 0.00", "O 0.00 0.88 -0.88", "O 0.00 -0.88 0.88", "Mg 0.00 -1.24 -1.24", "Mg 0.00 1.24 1.24", "Mg -2.13 1.03 -1.03", "Mg 2.13 1.03 -1.03", "Mg -2.13 -1.03 1.03", "Mg 2.13 -1.03 1.03", "O 2.09 -1.07 -1.07", "O -2.09 1.07 1.07", "O -2.09 -1.07 -1.07", "O 2.09 1.07 1.07", "Mg 0.00 -1.03 3.20", "Mg 0.00 -3.20 1.03", "Mg 0.00 1.03 -3.20", "Mg 0.00 3.20 -1.03", "O 0.00 -3.20 -1.07", "O 0.00 1.07 3.20", "O 0.00 -1.07 -3.20", "O 0.00 3.20 1.07", "O -2.08 1.04 -3.13", "O 2.08 1.04 -3.13", "O 2.08 3.13 -1.04", "O -2.08 -1.04 3.13", "O -2.08 -3.13 1.04", "O -2.08 3.13 -1.04", "O 2.08 -3.13 1.04", "O 2.08 -1.04 3.13", "Mg -2.13 -3.18 -1.06", "Mg -2.13 -1.06 -3.18", "Mg -2.13 1.06 3.18", "Mg -2.13 3.18 1.06", "Mg 2.13 1.06 3.18", "Mg 2.13 -1.06 -3.18", "Mg 2.13 3.18 1.06", "Mg 2.13 -3.18 -1.06", "O 0.00 -3.12 3.12", "O 0.00 3.12 -3.12", "O -4.20 1.05 -1.05", "O 4.20 1.05 -1.05", "O -4.20 -1.05 1.05", "O 4.20 -1.05 1.05", "Mg -4.21 -1.06 -1.06", "Mg -4.21 1.06 1.06", "Mg 4.21 -1.06 -1.06", "Mg 4.21 1.06 1.06"]}, "warnings_in_any_run_including_those_set_aside": {"cutoff_below_recommended": "The cutoff of 420 eV is below the recommended 500 eV.", "barrier_in_doubt": "The path is highest at an end point, so it has no barrier, to the accuracy of force_tolerance.", "neb_end_point": "The first end point is at least 0.055 eV higher than another geometry on the same side of the energy maximum, so the barrier from this end point is underestimated.", "lost_moment": "An atom or the cell lost its initial magnetic moment."}, "run_times": ["a first look at one charge, with several r²SCAN relaxations side by side, in our DFT code (129 atoms): 166 s on 16 vCPUs (AMD EPYC).", "a stretch of the search, which is many r²SCAN relaxations and elastic bands, in our DFT code, 2 runs (129 to 251 atoms): 937 to 4,566 s each on 16 vCPUs (AMD EPYC).", "r²SCAN single point, in our DFT code, 2 runs (129 atoms): 23 to 29 s each on 16 vCPUs (AMD EPYC).", "r²SCAN single point, at the higher cutoff and on the finer mesh, in our DFT code, 3 runs (251 atoms): 42 to 53 s each on 16 vCPUs (AMD EPYC).", "relaxations in r²SCAN and then in HSE06, in our DFT code, 2 runs (129 atoms): 85 to 96 s each on 16 vCPUs (AMD EPYC).", "elastic bands in r²SCAN and then in HSE06, with their ends' relaxations, in our DFT code (129 atoms): 395 s on 16 vCPUs (AMD EPYC).", "HSE06 single point, in our DFT code (129 atoms): 90 s on 16 vCPUs (AMD EPYC).", "r²SCAN single points that test a closed shell against spin-polarised states, in our DFT code, 3 runs (129 to 251 atoms): 63 to 126 s each on 16 vCPUs (AMD EPYC)."]}